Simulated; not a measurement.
{"formula": "Rb3CeF6", "space_group": "Fm-3m", "property": "lattice thermal conductivity", "of": {"temperature_K": 300}, "method": {"name": "harmonic phonons by finite displacements in r²SCAN+U", "program": "Our DFT code for the forces and phonopy 4.13 for the interpolation, with our own scripts for the force constants and sums", "known_error": "In our tests of r²SCAN, 11 of 136 crystals with a measured structure had an imaginary mode, and in 7 crystals whose lowest mode was at 20i to 73i cm⁻¹, VASP's lay within 9 cm⁻¹ of it."}, "notes": ["The remaining notes are on the crystal's structure and ground state.", "A real form can lie above another if it is made at high pressure or temperature. DFT can also misrank two forms, as r²SCAN puts rutile above anatase, and hcp Co above bcc.", "In our tests on UO₂, CeO₂ and CeF₃, the gap in r²SCAN+U was about 1 to 3 eV too narrow (against the measured gaps in Chen and Kaltsoyannis, J. Phys. Chem. C 126, 11426, 2022; Lukens et al., Chemical Science, 2023; and Itoh et al., Journal of Luminescence, 2009).", "r²SCAN+U can choose the wrong magnetic order, or give one to a crystal that really has none."], "caution": "Some of these results are doubtful; see the notes after them.", "structure": {"cell": {"a": 9.819}, "sites": [["Rb", "4a", 0, 0, 0], ["Rb", "8c", 0.25, 0.25, 0.25], ["Ce", "4b", 0.5, 0.5, 0.5], ["F", "24e", 0.2679, 0, 0]], "relaxed_in": "r²SCAN+U (U = 1 eV on Ce)", "starting_structure": "a calculated one from the Materials Project"}, "values": {"conductivity_W_per_m_K": null}, "ground_state": {"method": "r²SCAN+U", "program": "our DFT code", "energy_above_hull_meV_per_atom": 106, "magnetic_order": "ferromagnetic", "kind_of_order_is_decided_in_this_method": false}, "notes_on_the_results": {"notes": ["No conductivity was calculated, since the Boltzmann equation needs every phonon to be real.", "There are imaginary modes at 3 of the 3 wavevectors that were calculated. The lowest calculated mode is 104i cm⁻¹ at Γ. It has 100% of its kinetic energy on F. F moves furthest. So the crystal would distort at 0 K, unless zero-point motion prevents it. Heat can make such a structure stable, which harmonic phonons can't show.", "The remaining notes are on the crystal's structure and ground state.", "Another structure of this formula, one from Alexandria in space group P2_1/c, lies 80 meV per atom below the crystal.", "The magnetic order is undecided, since the lowest states are too close to rank with confidence."]}, "run_times": {"this_property": ["Our DFT code, r²SCAN+U single point (10 atoms, 128 k-points, spin-polarised): 60 s on 4 vCPUs (Intel Xeon).", "Our DFT code, r²SCAN+U single point, 12 runs (spin-polarised): from 41 s (10 atoms, 128 k-points) to 5.3 min (20 atoms, 64 k-points) on 16 vCPUs, summing to 29 min.", "Our DFT code, PBEsol+U single point, 5 runs (10 atoms, spin-polarised): from 3 s (3×3×3 k-mesh, light settings) to 14 s (6×6×6 k-mesh) on 4 vCPUs (Intel Xeon), summing to 41 s.", "Our DFT code, PBEsol+U search for the lowest filling of the orbitals, 2 runs (10 atoms, 16 k-points, spin-polarised, light settings): 4 to 5 s each on 4 vCPUs (Intel Xeon).", "Our DFT code, PBEsol+U relaxation (10 atoms, 4×4×4 k-mesh, spin-polarised, 5 steps): 26 s on 4 vCPUs (Intel Xeon).", "Our DFT code, PBEsol+U single point with band energies, 2 runs (10 atoms, 6×6×6 k-mesh, spin-polarised): 17 s (bands at 12 k-points) and 18 s (bands at 21 k-points) on 4 vCPUs (Intel Xeon).", "Our DFT code, PBEsol+U DFPT permittivity and Born charges with their ground state (10 atoms, 4×4×4 k-mesh, spin-polarised): 61 s on 4 vCPUs (Intel Xeon).", "phonopy, phonon spectrum and thermal properties from given force constants (10 atoms): 3 s on 4 vCPUs (AMD EPYC).", "phonopy, phonon density of states from given force constants (10 atoms): 2 s on 4 vCPUs (AMD EPYC).", "Together these used 8.1 vCPU-hours."]}}